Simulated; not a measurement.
{"formula": "LiBiPd2O4", "space_group": "P4/nmm", "property": "dielectric response", "method": {"name": "r²SCAN perturbation theory, at 0 K", "program": "dft", "known_error": "In our tests of r²SCAN on salts of Pb or Bi, without spin–orbit coupling, the static permittivity was typically 17% from the measured one and up to 68% (12 crystals), and no electronic permittivity under 10 was compared with a measurement."}, "notes": ["The indices and the reflectance, at normal incidence, hold well below the gap and above the vibrations, and the polarisability is by Clausius and Mossotti's relation. A single permittivity is a mean over directions, and the single index and the reflectance follow from the mean electronic permittivity. The principal indices are listed lowest first, and the birefringence is their spread.", "Tensors have x along a and y in the plane of a and b, and a Born tensor is that of the atom at its site's listed position, with a row for each direction of the field.", "The listed frequencies are harmonic, at Γ and transverse, with each degenerate set given once. Stability away from Γ wasn't calculated."], "caution": "Some of these results are doubtful; see the notes after them.", "values": {"static_permittivity": 14.7, "electronic_permittivity": 8.43, "ionic_permittivity": 6.27, "refractive_index": 2.9, "principal_refractive_indices": [2.736, 2.983, 2.983], "birefringence": 0.248, "reflectance_below_the_gap": 0.238, "electronic_polarisability_Å3_per_formula_unit": 17.7, "static_permittivity_tensor": [[15.0, 0, 0], [0, 15.0, 0], [0, 0, 14.1]], "electronic_permittivity_tensor": [[8.9, 0, 0], [0, 8.9, 0], [0, 0, 7.49]], "born_charges_e": [{"site": "Li", "mean": 1.12, "tensor": [[1.07, 0, 0], [0, 1.07, 0], [0, 0, 1.22]]}, {"site": "Bi", "mean": 4.28, "tensor": [[3.74, 0, 0], [0, 3.74, 0], [0, 0, 5.35]]}, {"site": "Pd", "mean": 1.04, "tensor": [[1.4, 0.34, -1.92], [0.34, 1.4, -1.92], [-1.17, -1.17, 0.33]]}, {"site": "O", "mean": -1.87, "tensor": [[-2.31, 0, 0], [0, -1.49, -0.66], [0, -0.49, -1.81]]}], "infrared_active_frequencies_cm-1": [98, 126, 156, 225, 230, 374, 396, 469, 518, 521, 534, 554], "permittivity_that_each_adds": [2.38, 1.5, 0.23, 0.01, 0.02, 0.11, 0.02, 0.45, 0.16, 0.5, 0.1, 0.81], "other_optical_frequencies_cm-1": [96, 110, 118, 122, 194, 206, 277, 341, 393, 424, 452, 455, 478, 494, 508, 510, 523, 550, 558, 568, 585], "highest_polar_longitudinal_frequency_cm-1": 600}, "structure": {"origin_choice": 2, "cell": {"a": 6.906, "c": 4.364}, "sites": [["Li", "2a", 0.75, 0.25, 0], ["Bi", "2c", 0.25, 0.25, -0.0103], ["Pd", "4e", 0, 0, 0.5], ["O", "8i", 0.25, 0.5239, 0.2622]], "relaxed_in": "r²SCAN", "starting_structure": "a measured one from the Crystallography Open Database"}, "ground_state": {"method": "r²SCAN", "program": "dft", "energy_above_hull_meV_per_atom": 0, "magnetic_order": "none"}, "notes_on_the_results": {"notes": ["The k-mesh may be coarse for the vibrations. It wasn't refined further, since a small error in their forces would change the static permittivity by under 4%.", "The least direct gap is only 1.14 eV in r²SCAN, whose gaps are usually too narrow, and spin–orbit coupling is left out, so the electronic permittivity and the figures that follow from it may be far off.", "Of the 6.27 that the ions add to the mean permittivity, 2.38 comes from the vibration at 98 cm⁻¹ (kinetic energy 56% Pd and 37% Bi), 1.50 from that at 126 cm⁻¹ (53% Pd and 43% Bi) and 0.81 from that at 554 cm⁻¹ (85% O and 14% Pd). The polar vibrations' mean frequency, weighted by what each adds and taken over inverse squares, is 132 cm⁻¹.", "The lowest optical vibration's kinetic energy is 94% Bi, and the highest one's 100% O.", "The structure's symmetry forbids piezoelectricity.", "The remaining notes are on the crystal's structure and ground state.", "In our tests on compounds of Rh, Ir, Pd, Pt or Au with oxygen or a halogen, so narrow a gap in r²SCAN was typically 45 to 65% narrower than HSE06's, which may itself be too wide."]}, "run_times": {"this_property": ["r²SCAN DFPT Γ-point phonons, permittivity and Born charges with their ground state (16 atoms, 175 k-points, further k-points of its own for the field's response): 76 s on 16 vCPUs (AMD EPYC)."]}}